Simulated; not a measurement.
{"formula": "Nb6CoGa", "space_group": "Pm-3", "property": "magnetic ground state among collinear orders", "method": {"name": "r²SCAN", "program": "dft", "known_error": "On metals of V to Ni other than oxides and halides in our tests, it told rightly whether a magnet has a net moment or is an antiferromagnet in 82 of 96, made strong magnets' net moments 14% too large on average, and gave moments to 13 of 22 that have no magnetic order. Its competing phases and elements may have used any of our builds. Put on one zero, their energies agreed within 0.13 meV per atom in nine of ten, but about one magnetic run in fifty ended in another state."}, "notes": ["The moments are spins alone, and a site's is that within a sphere whose radius is about 0.4 of its atom's shortest bond.", "r²SCAN puts the magnetic metals Cr, Fe and Co too low in energy beside many of their compounds, so one that has been made can seem unstable, most of all where that element is among its competing phases.", "Plain r²SCAN's moments in the antiferromagnetic metals that we tested were about right where the measured ones are large, but 1 to 2 μB too high where those are about 2 μB or less. Plain r²SCAN also gives moments, small or large, to many metals that have no magnetic order."], "caution": "Some of these results are doubtful; see the notes after them.", "values": {"magnetic_order": "antiferromagnetic", "kind_of_order_is_decided_in_this_method": false, "net_moment_μB_per_formula_unit": 0.0, "site_moments_μB": {"Nb": 0.0, "Co": [1.54, -1.54]}, "list_of_orders": [{"order": "the ground state's order (spins opposed in half of the Co–Co pairs at 5.11 Å)", "energy_meV_per_magnetic_atom": -2.8}, {"order": "parallel spins", "energy_meV_per_magnetic_atom": 0}, {"order": "spins opposed in 1/3 of the Co–Co pairs at 5.11 Å", "energy_meV_per_magnetic_atom": 7.2}, {"order": "spins opposed in 2/3 of the Co–Co pairs at 5.11 Å", "energy_meV_per_magnetic_atom": 8.2}, {"order": "spins opposed in all of the Co–Co pairs at 5.11 Å", "energy_meV_per_magnetic_atom": 49}]}, "structure": {"cell": {"a": 5.116}, "sites": [["Nb", "6f", 0.2439, 0, 0.5], ["Co", "1a", 0, 0, 0], ["Ga", "1b", 0.5, 0.5, 0.5]], "relaxed_in": "r²SCAN", "starting_structure": "a calculated one from the Alexandria database"}, "ground_state": {"method": "r²SCAN", "program": "dft", "energy_above_hull_meV_per_atom": 47}, "notes_on_the_results": {"notes": ["By their coarse meshes of k-points, the list's energies can be several meV off.", "The magnetic order is undecided, since the lowest states are too close to rank with confidence. One of them has a net moment of 1.4 μB per formula unit, and the values are for another. Spins are opposed in half of the Co–Co pairs at 5.12 Å and in 2/3 at 7.24 Å. The spins form (201) layers 2.3 Å apart, two up and two down.", "This is the lowest state found from six collinear starts. The list's distances and energies, per Co, are from rougher runs with fewer k-points, on the structure relaxed from parallel spins. With the two compared states relaxed and with the full k-points, this state lies 1.2 meV per Co below parallel spins. The list leaves out the state without moments, which lies at +134.", "In its magnetic order, a distortion strains the crystal by up to 0.3%, which is averaged out in the structure that is given."]}}